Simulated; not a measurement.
{"material": "amorphous SiO₂/largely crystalline HfO₂ with an oxide layer of 50% Gd and 50% Y", "family": "dipole layers between amorphous silica and largely crystalline hafnia", "design": {"dopant": "Y", "codopant": "Gd", "share": 50}, "added_cations_1e14_per_cm2": {"Gd": 3.63, "Y": 3.63}, "method": "Learned potentials made this structure. NEP89 quenched the two films, and PET-MAD relaxed them, and then, with every mass set to 25 u, melted the middle of the stack at 5000 K, held it at 3200 K for 4.5 ps, cooled it to 1400 K in 9 ps and then to 100 K, and relaxed it. r²SCAN in VASP at 420 eV (PAW, Γ point, dipole correction) then relaxed it for up to 12 steps, towards 0.12 eV/Å. Atoms tagged 0 stayed where the potentials put them, and those tagged 2 moved as one body. A threshold shift is the vacuum step of a blank, which is the same stack with a layer of HfO₂, less this stack's. The learned potential is poor for open 4f shells, so it melted Y in place of Gd, and only the DFT relaxation tells the two apart. There Gd is trivalent, with its 4f electrons held in the core, so their levels are left out of the gap. Our DFT code has no PAW file of Eu, Gd or Yb with 4f in the core, so VASP calculated these cells. The undoped ones are our DFT code's.", "check_against_measurements": "This method missed its check: for six elements, differences between mean shifts were 0.32 V off, where 0.25 was allowed and predicting no change gives 0.44. That supports a large change's direction, and not its size. The other quantities are unchecked. Measured with Gd alone, in other stacks: about −0.35 V from a cap of unknown dose, though +0.11 V without the gate's silicon overlayer (Caraveo-Frescas et al., Applied Physics Letters, 2012). Measured with Y alone, in other stacks: −0.14 V for 0.1 nm of its oxide, and −0.22 V for 0.7 nm (Zheng et al., IEEE Transactions on Electron Devices, 2022).", "limits": "There is no silicon channel, gate metal or fixed charge, and the layer was put at the interface by hand. The potentials have no explicit long-range electrostatics. PET-MAD's energies favour large dipoles more than r²SCAN's do, so it probably exaggerates differences between layers. The slab's free faces can set its gap. The melt's height is fixed by an assumed volume for each oxide, which the added thickness mostly repeats.", "note": "This is one small glass. Its step scatters from glass to glass by 0.6 to 1.2 V, depending on the layer, so only the mean of many is a prediction. A state's shares are of its weight inside VASP's PAW spheres, and another division would give other shares.", "zero_of_the_shifts": "The blank only adds HfO₂ to HfO₂, which should shift nothing, yet its vacuum step lies 0.26 ± 0.05 V from that of the stack with no layer, for an unknown cause. So the zero of these shifts is unsure by about that much, and those from the blank were mostly more negative than the measured ones.", "threshold_shift_of_all_cells_V": {"mean": -0.5, "standard_error": 0.072, "cells": 128, "mean_from_the_stack_with_no_layer": -0.236}, "r2SCAN": {"vacuum_step_hafnia_less_silica_eV": -1.878, "slab_gap_eV": 3.967, "highest_filled_state_shares": {"O": 0.95, "Si": 0.01, "Hf": 0.0, "Y": 0.0, "Gd": 0.04}, "lowest_empty_state_shares": {"O": 0.14, "Si": 0.0, "Hf": 0.86, "Y": 0.0, "Gd": 0.0}, "threshold_shift_V": -0.017, "largest_force_left_eV_per_angstrom": 0.133, "dopants": {"Gd": {"effective_coordination_number": 5.45, "oxygen_bond_angstrom": 2.274, "share_of_its_oxygens_on_Si": 0.35, "share_of_its_oxygens_on_Hf": 0.55}, "Y": {"effective_coordination_number": 5.36, "oxygen_bond_angstrom": 2.247, "share_of_its_oxygens_on_Si": 0.5, "share_of_its_oxygens_on_Hf": 0.45}}, "Si_O_Si_bridges": 43, "oxygens_on_one_Si": 10, "O_O_bonds": 0}, "structure_from_the_learned_potentials": {"cell_angstrom": [10.5, 10.5, 29.0], "elements": "O O O O Si Si O Si Si Si Si O O Si O O O O Si O O O Si O O O Si Si O Si Si Si Si O O O O Si O O O Si O Si O O O O Si O O O O O O Si Si O Si O O O O O Si O O O O Si O O Hf O O O O O O O O O O O O O O Hf O Hf O Hf O O Hf O O O O O Hf Hf O Hf O O O O O Hf O Hf Hf Hf O Hf O Hf O Hf O O O O O O Hf Hf Hf O Hf O O O Hf Hf Hf O O O O Hf Hf O Y Gd Gd O O O O Y O O O O Gd O O Gd O O Y Y", "tags": "11100110101111110100100100100100010101110111101110000011010011101010010111211112112221122211221212112121222222211222121212121112221211212112111211111111111111111111", "positions_angstrom": [[1.224, 2.687, 9.725], [7.167, 9.384, 13.962], [0.513, 4.866, 13.574], [1.158, 9.436, 7.147], [10.282, 9.322, 7.953], [6.714, 5.957, 12.701], [1.647, 0.548, 14.35], [3.871, 9.848, 6.461], [0.52, 3.956, 12.226], [7.702, 5.45, 6.412], [3.815, 0.235, 9.355], [4.23, 7.34, 10.685], [1.092, 4.916, 11.048], [7.616, 8.666, 12.55], [2.8, 6.155, 13.772], [9.647, 3.167, 12.011], [6.388, 6.367, 6.213], [0.428, 0.58, 11.513], [8.786, 3.986, 8.805], [4.925, 8.612, 6.291], [10.224, 4.663, 8.921], [4.45, 1.598, 8.782], [5.206, 7.167, 6.974], [8.73, 1.112, 10.416], [5.641, 7.363, 8.539], [8.546, 9.056, 5.373], [4.216, 5.654, 14.452], [4.771, 2.083, 7.269], [7.656, 3.997, 5.678], [1.154, 4.318, 9.528], [1.164, 9.407, 5.535], [3.706, 4.853, 7.869], [9.131, 0.048, 5.776], [4.724, 5.032, 9.153], [3.899, 6.18, 6.934], [7.891, 7.098, 12.897], [9.299, 10.493, 7.406], [8.31, 2.454, 11.285], [7.16, 2.068, 12.276], [5.439, 6.538, 13.721], [9.624, 7.906, 7.492], [9.656, 10.352, 10.81], [0.684, 7.628, 14.19], [7.91, 10.206, 15.186], [4.783, 9.899, 10.277], [0.422, 7.996, 5.127], [2.666, 0.703, 10.399], [6.294, 5.916, 11.094], [5.286, 6.402, 9.871], [3.931, 3.467, 7.037], [6.352, 2.299, 7.137], [4.395, 0.877, 6.226], [0.125, 0.099, 5.069], [2.744, 9.601, 5.276], [3.8, 9.035, 12.683], [1.508, 1.64, 10.957], [9.46, 7.758, 5.857], [8.893, 9.365, 11.85], [7.792, 2.586, 6.483], [8.871, 6.288, 5.637], [7.143, 4.61, 13.396], [8.006, 3.568, 10.13], [6.298, 8.652, 11.671], [8.246, 1.367, 5.494], [4.694, 8.745, 11.409], [8.867, 2.793, 7.695], [1.693, 2.72, 12.251], [2.251, 5.004, 8.568], [7.91, 5.144, 8.018], [1.27, 6.152, 14.281], [3.472, 9.816, 8.049], [10.268, 9.494, 9.56], [2.145, 2.523, 18.508], [3.309, 0.541, 18.293], [1.54, 9.482, 23.928], [5.82, 9.417, 20.013], [0.547, 9.574, 19.86], [8.542, 6.039, 16.632], [3.338, 6.024, 20.196], [6.783, 5.983, 23.931], [3.254, 9.461, 20.306], [5.951, 6.153, 20.024], [1.855, 7.731, 22.111], [9.598, 9.486, 23.878], [9.594, 5.99, 23.885], [8.782, 3.623, 18.057], [0.73, 0.939, 18.074], [5.635, 0.734, 23.499], [4.385, 4.241, 21.918], [8.227, 5.987, 22.409], [5.838, 0.629, 18.222], [4.635, 7.725, 19.816], [4.385, 0.734, 21.913], [7.111, 4.236, 22.115], [7.428, 6.102, 18.34], [7.11, 0.735, 22.115], [0.577, 2.446, 20.06], [4.341, 5.994, 23.876], [8.873, 5.955, 19.931], [0.568, 2.788, 15.46], [5.639, 4.235, 23.502], [4.593, 0.679, 19.873], [7.109, 7.735, 22.117], [4.837, 4.391, 19.819], [1.858, 0.734, 22.111], [9.637, 0.735, 21.925], [9.597, 2.485, 23.88], [6.784, 9.485, 23.931], [1.856, 4.237, 22.105], [2.973, 9.483, 22.395], [4.342, 9.486, 23.868], [9.872, 0.798, 19.737], [2.015, 9.426, 18.421], [0.392, 0.733, 23.506], [9.636, 4.237, 21.926], [5.635, 7.734, 23.503], [4.569, 1.42, 14.515], [0.393, 4.234, 23.506], [1.092, 5.833, 15.908], [0.39, 7.732, 23.509], [0.831, 4.276, 18.269], [1.539, 5.98, 23.929], [8.515, 9.528, 20.272], [1.54, 2.487, 23.922], [6.34, 4.435, 18.294], [3.21, 2.332, 20.244], [7.041, 2.448, 18.275], [2.976, 5.985, 22.397], [8.225, 9.485, 22.407], [4.342, 2.486, 23.867], [9.828, 3.968, 19.762], [6.784, 2.485, 23.926], [4.352, 4.084, 14.263], [9.315, 9.466, 15.462], [8.227, 2.485, 22.405], [9.875, 7.913, 19.819], [2.974, 2.486, 22.393], [3.529, 4.123, 18.349], [8.496, 2.47, 20.281], [9.638, 7.732, 21.925], [0.769, 7.35, 18.477], [4.593, 0.984, 16.454], [7.213, 9.566, 18.529], [4.384, 7.733, 21.915], [2.474, 9.168, 14.345], [6.377, 2.708, 14.167], [2.5, 5.955, 17.81], [4.165, 6.278, 15.96], [5.739, 2.502, 19.876], [6.164, 7.688, 17.946], [2.999, 2.229, 16.588], [2.619, 2.504, 14.443], [4.141, 9.535, 15.836], [8.241, 1.254, 15.015], [3.414, 7.935, 18.215], [1.3, 9.232, 16.55], [9.988, 4.285, 16.369], [6.164, 2.38, 16.476], [8.707, 8.116, 18.204], [0.138, 0.728, 15.877], [8.439, 0.752, 18.269], [6.915, 9.744, 16.4], [5.595, 8.042, 15.741], [10.142, 7.716, 16.379]]}, "structure_after_r2SCAN": {"cell_angstrom": [10.5, 10.5, 29.0], "elements": "O O O O Si Si O Si Si Si Si O O Si O O O O Si O O O Si O O O Si Si O Si Si Si Si O O O O Si O O O Si O Si O O O O Si O O O O O O Si Si O Si O O O O O Si O O O O Si O O Hf O O O O O O O O O O O O O O Hf O Hf O Hf O O Hf O O O O O Hf Hf O Hf O O O O O Hf O Hf Hf Hf O Hf O Hf O Hf O O O O O O Hf Hf Hf O Hf O O O Hf Hf Hf O O O O Hf Hf O Y Gd Gd O O O O Y O O O O Gd O O Gd O O Y Y", "tags": "11100110101111110100100100100100010101110111101110000011010011101010010111211112112221122211221212112121222222211222121212121112221211212112111211111111111111111111", "positions_angstrom": [[1.374, 2.638, 9.718], [7.549, 9.085, 13.915], [0.743, 4.759, 13.593], [1.158, 9.436, 7.147], [10.282, 9.322, 7.953], [7.068, 5.797, 12.455], [2.137, 0.311, 14.245], [3.871, 9.848, 6.461], [0.718, 3.847, 12.241], [7.702, 5.45, 6.412], [3.93, 0.185, 9.35], [4.45, 7.279, 10.761], [1.196, 4.848, 11.058], [7.925, 8.522, 12.409], [3.207, 5.82, 13.559], [9.856, 3.049, 11.994], [6.388, 6.367, 6.213], [0.623, 0.556, 11.512], [8.786, 3.986, 8.805], [4.925, 8.612, 6.291], [10.252, 4.596, 8.953], [4.45, 1.598, 8.782], [5.206, 7.167, 6.974], [8.997, 1.086, 10.3], [5.641, 7.363, 8.539], [8.546, 9.056, 5.373], [4.654, 5.453, 14.26], [4.771, 2.083, 7.269], [7.656, 3.997, 5.678], [1.197, 4.271, 9.531], [1.164, 9.407, 5.535], [3.706, 4.853, 7.869], [9.131, 0.048, 5.776], [4.751, 5.005, 9.133], [3.899, 6.18, 6.934], [8.24, 6.942, 12.589], [9.299, 10.493, 7.406], [8.522, 2.357, 11.231], [7.43, 1.802, 12.208], [5.848, 6.355, 13.532], [9.624, 7.906, 7.492], [9.879, 10.33, 10.784], [1.2, 7.46, 14.1], [8.415, 9.94, 15.046], [4.976, 9.828, 10.174], [0.422, 7.996, 5.127], [2.875, 0.642, 10.49], [6.526, 5.819, 10.9], [5.396, 6.343, 9.827], [3.931, 3.467, 7.037], [6.352, 2.299, 7.137], [4.395, 0.877, 6.226], [0.125, 0.099, 5.069], [2.744, 9.601, 5.276], [4.27, 9.018, 12.698], [1.702, 1.604, 10.95], [9.46, 7.758, 5.857], [9.176, 9.342, 11.842], [7.792, 2.586, 6.483], [8.871, 6.288, 5.637], [7.549, 4.444, 13.101], [8.099, 3.512, 10.163], [6.63, 8.626, 11.504], [8.246, 1.367, 5.494], [5.014, 8.711, 11.342], [8.867, 2.793, 7.695], [1.933, 2.665, 12.241], [2.251, 5.004, 8.568], [7.91, 5.144, 8.018], [1.722, 5.962, 14.164], [3.472, 9.816, 8.049], [10.426, 9.45, 9.542], [2.793, 2.289, 18.4], [3.952, 0.322, 18.181], [2.272, 9.218, 23.767], [6.489, 9.163, 19.876], [1.211, 9.323, 19.709], [9.087, 5.805, 16.51], [4.034, 5.772, 20.053], [7.515, 5.72, 23.769], [3.936, 9.208, 20.155], [6.615, 5.917, 19.882], [2.587, 7.468, 21.95], [10.33, 9.223, 23.717], [10.326, 5.727, 23.724], [9.476, 3.284, 17.902], [1.386, 0.705, 17.969], [6.367, 0.47, 23.338], [5.117, 3.977, 21.757], [8.959, 5.724, 22.248], [6.495, 0.392, 18.11], [5.3, 7.485, 19.659], [5.117, 0.47, 21.752], [7.843, 3.972, 21.954], [8.054, 5.903, 18.244], [7.842, 0.472, 21.953], [1.247, 2.208, 19.92], [5.073, 5.73, 23.715], [9.535, 5.693, 19.801], [1.135, 2.561, 15.244], [6.371, 3.972, 23.341], [5.263, 0.435, 19.732], [7.841, 7.472, 21.956], [5.526, 4.135, 19.671], [2.59, 0.47, 21.95], [10.369, 0.472, 21.763], [10.329, 2.222, 23.718], [7.516, 9.222, 23.77], [2.588, 3.974, 21.944], [3.705, 9.22, 22.234], [5.074, 9.223, 23.707], [10.546, 0.551, 19.592], [2.674, 9.2, 18.29], [1.124, 0.47, 23.344], [10.368, 3.974, 21.764], [6.367, 7.471, 23.342], [5.125, 1.198, 14.443], [1.125, 3.971, 23.345], [1.658, 5.663, 15.8], [1.122, 7.469, 23.348], [1.479, 4.029, 18.128], [2.271, 5.717, 23.768], [9.196, 9.29, 20.128], [2.272, 2.224, 23.761], [7.057, 4.18, 18.206], [3.897, 2.079, 20.112], [7.7, 2.189, 18.152], [3.708, 5.722, 22.236], [8.957, 9.222, 22.246], [5.074, 2.222, 23.706], [10.492, 3.709, 19.594], [7.516, 2.221, 23.765], [4.835, 3.877, 14.153], [9.824, 9.198, 15.302], [8.959, 2.221, 22.244], [10.534, 7.671, 19.683], [3.706, 2.223, 22.232], [4.206, 3.854, 18.223], [9.184, 2.206, 20.136], [10.37, 7.469, 21.764], [1.395, 7.096, 18.362], [5.172, 0.782, 16.358], [7.854, 9.329, 18.396], [5.116, 7.47, 21.754], [2.974, 8.954, 14.34], [6.866, 2.576, 14.11], [3.126, 5.71, 17.673], [4.607, 6.117, 15.754], [6.413, 2.251, 19.745], [6.761, 7.448, 17.828], [3.544, 1.988, 16.459], [3.154, 2.228, 14.289], [4.685, 9.346, 15.8], [8.74, 0.989, 14.858], [4.053, 7.709, 18.076], [1.844, 9.009, 16.467], [10.573, 4.072, 16.186], [6.735, 2.175, 16.411], [9.312, 7.846, 18.104], [0.628, 0.521, 15.795], [9.109, 0.479, 18.117], [7.477, 9.498, 16.314], [6.11, 7.839, 15.638], [10.695, 7.5, 16.282]]}, "run_times": ["melt and quench of 2 cells with the learned potential PET-MAD, 64 runs (164 atoms): 1,919 to 4,267 s each on 4 vCPUs (AMD EPYC, Intel Xeon).", "r²SCAN relaxation in VASP, 128 runs (164 atoms): 941 to 3,904 s each on 16 vCPUs (AMD EPYC, Intel Xeon).", "HSE06 single point in VASP, 4 runs (164 atoms): 1,253 to 2,311 s each on 16 vCPUs (AMD EPYC, Intel Xeon)."]}